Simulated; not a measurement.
{"formula": "Cs2ZnSn3Se8", "space_group": "P2_12_12_1", "property": "the band gap in LAK, TASK, mTASK or HLE17, semilocal stand-ins for a hybrid", "method": {"name": "a meta-GGA made for gaps, starting from the crystal as relaxed in r²SCAN+rVV10", "program": "VASP 6.6.1", "settings": {"functional": "TASK"}, "run_in": "TASK", "in_general": "Each meta-GGA is self-consistent on the ground state's structure and magnetic order, without spin–orbit coupling. Against measured gaps, our mean signed errors for s–p semiconductors and for insulators over 4.5 eV were: TASK +0.1 and −0.5 eV, mTASK +0.4 and +0.5, LAK −0.2 and −2.4, HLE17 −0.3 and −1.7, and r²SCAN −0.6 and −2.5. All were low for oxides with empty d shells, and TASK averaged −0.7 in oxides and fluorides. VASP gives the levels, and our own scripts find the band edges. Any check in GPAW calls Libxc through a wrapper of our own for LAK and HLE17, and makes some of its PAW files afresh."}, "structure": {"cell": {"a": 7.833, "b": 12.569, "c": 18.417}, "sites": [["Cs", "4a", 0.2215, 0.1821, 0.1565], ["Cs", "4a", 0.2492, 0.1228, 0.5523], ["Zn", "4a", 0.0129, 1.0004, 0.3454], ["Sn", "4a", 0.002, 0.4875, 0.651], ["Sn", "4a", 0.224, 0.429, 0.9853], ["Sn", "4a", 0.2419, 0.4444, 0.3201], ["Se", "4a", 0.0085, 0.121, 0.9564], ["Se", "4a", 0.012, 0.1213, 0.7421], ["Se", "4a", 0.0341, 0.8904, 0.2342], ["Se", "4a", 0.0405, 0.8777, 0.4496], ["Se", "4a", 0.232, 0.622, 0.1564], ["Se", "4a", 0.2292, 0.3577, 0.8545], ["Se", "4a", 0.2397, 0.6273, 0.9516], ["Se", "4a", 0.2469, 0.1319, 0.3507]], "relaxed_in": "r²SCAN+rVV10", "starting_structure": "a measured one from the Crystallography Open Database"}, "values": {"band_gap_in_TASK_in_eV": 2.1, "excess_of_the_least_direct_gap_over_the_band_gap_in_TASK_in_eV": 0}, "notes_on_the_results": {"notes": ["Band gap in TASK, by VASP, on the structure that r²SCAN+rVV10 gave: 2.10 eV, direct, at Γ.", "Band gap in r²SCAN+rVV10 itself, by our DFT code in the ground state: 1.51 eV, direct, at Γ."]}, "run_times": {"this_calculation": ["VASP, TASK ground state and band-edge search (56 atoms, 6 k-points): 63 min on 60 vCPUs (Intel Xeon)."]}}